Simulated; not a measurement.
{"formula": "Y3Sb2Se", "space_group": "Immm", "property": "electric field gradients and quadrupole couplings", "method": {"name": "r²SCAN+rVV10", "program": "dft", "known_error": "In our tests on 74 crystals, 83 quadrupole couplings of various elements lay typically 10% from the measured ones, and within 25% four times in five, though small ones can be far off."}, "notes": ["The gradients are for atoms at rest. Vzz is the tensor's principal value of largest size. A coupling is the size of eQVzz/h, for the isotope's tabulated quadrupole moment Q (Stone, IAEA, INDC(NDS)-0833, 2021). A site's number counts its element's sites in the structure's order.", "Spin–orbit coupling is left out, which can move the gradients at and beside Sb. In our tests it moved some heavy elements' by next to nothing, and Bi's in Bi₂Se₃ by over half."], "caution": "Some of these results are doubtful; see the notes after them.", "values": {"sites": {"Y1": {"Vzz_1e21_V_per_m2": 6.81, "asymmetry": 0.03}, "Y2": {"Vzz_1e21_V_per_m2": -3.09, "asymmetry": 0.22}, "Sb": {"Vzz_1e21_V_per_m2": -0.78, "asymmetry": 0.45, "Vzz_axis": "along a", "isotope": "121Sb", "quadrupole_coupling_size_MHz": 10.3, "highest_NQR_line_MHz": 2.97}, "Se": {"Vzz_1e21_V_per_m2": -1.86, "asymmetry": 0.7}}}, "structure": {"cell": {"a": 4.276, "b": 6.056, "c": 12.797}, "sites": [["Y", "2a", 0, 0, 0], ["Y", "4i", 0, 0, 0.3382], ["Sb", "4j", 0.5, 0, 0.1683], ["Se", "2d", 0.5, 0, 0.5]], "relaxed_in": "r²SCAN+rVV10", "starting_structure": "a calculated one from the Open Quantum Materials Database"}, "ground_state": {"method": "r²SCAN+rVV10", "program": "dft", "energy_above_hull_meV_per_atom": 0, "magnetic_order": "none"}, "notes_on_the_results": {"notes": ["At Sb, a coarser mesh of k-points changes the gradient by 14%.", "By Löwdin's projections, Sb's p orbital along the axis of Vzz holds 1.34 electrons, and the two across it 1.34 each on average. These counts move charge from anions to cations, so they compare only between sites with like neighbours, and to about 0.03 electron. In our tests an imbalance of under 0.2 electron followed the gradient poorly.", "At Y1, Y2 and Se, a coarser mesh of k-points may change the gradient by up to a quarter, or by 0.04 × 10²¹ V/m² where it is small."]}, "run_times": {"this_property": ["r²SCAN+rVV10 single point with electric field gradients, 2 runs (6 atoms): 13 s (1,125 k-points) and 18 s (2,560 k-points) on 16 vCPUs (AMD EPYC).", "r²SCAN+rVV10 single point (6 atoms, 540 k-points): 31 s on 4 vCPUs (AMD EPYC).", "Together these used 10 vCPU-minutes."]}}